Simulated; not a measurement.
{"compound": "Sn(C6H6NSe)(Me)2Cl", "formula": "C8H12ClNSeSn", "g_per_mol": 355.3, "ligands_with_charges_guessed_from_their_bond_lengths": {"C6H6NSe": "Cc1cccnc1[Se-], bound by 1 N and 1 Se", "Me": "[CH3-], bound by 1 C", "Cl": "[Cl-], bound by 1 Cl"}, "crystal": "The start is a measured structure (at 298 K, Sharma et al., 2012, doi:10.1039/c2dt31197f; COD 7030177). As it's used here, it's in P2_1/c and is made of molecules, with 4 C8H12ClNSeSn in a primitive cell.", "method": "Plane-wave PAW DFT in VASP 6.6.1, at 520 eV, without spin–orbit coupling. rev-vdW-DF2 relaxed the crystal, with its cell and in its starting symmetry unless a mode at Γ proved clearly unstable, and the free molecule. r²SCAN-D4, r²SCAN+rVV10 and, in all but the dearest crystals, PBE0-D4 are single points on those structures. The compound is taken to stay this crystal and to evaporate whole: melting, other crystal forms, the loss of a ligand and decomposition weren't calculated, so a value doesn't show that it can be sublimed. Each molecule is in a cube that keeps it over 9 Å from its images, with a dipole correction. The crystal's k-mesh is 2×2×2 for its energies, in a primitive cell of 9.9×9.7×12.7 Å. PBE0's exact exchange is cut off at 7 Å in both phases. No larger or smaller molecule was tried in the vapour. Its vibrations weren't calculated, so it has no vapour pressure, and the crystal's stability is untested.", "known_errors": ["In a check against measurements, rev-vdW-DF2 met our marks for enthalpies and temperatures, but missed our mark for changes between like compounds. They're mostly halides, carbonyls, cyclopentadienyls and β-diketonates, with no amide or alkoxide. Some vibrations, single points and gases' shapes were redone after its first scores.", "On 69 measured crystals the enthalpy's mean error was 13% in rev-vdW-DF2, 13% in r²SCAN-D4, 19% in r²SCAN+rVV10 and 11% in PBE0-D4, with biases of +8%, +3%, +17% and +3%. Part of that is the measurements', as two of one compound differ by 13% on average, in the 39 that have several. In rev-vdW-DF2 the change between 92 like pairs was off by 14 kJ/mol (81% of its mean size), with the right sign in 40 of the 53 changes of 10 kJ/mol or more.", "On 29, the kelvins at which a measured pressure is reached were off by 8%, 12%, 8% and 12%, in that order of methods, and the pressures by a mean 1.0, 1.6, 1.0 and 1.7 powers of ten. For the 16 metal-organics, hypothetical packings included, log10 of the calculated pressure over the measured one averaged +1.2, +1.9, +0.1 and +2.4, and 9 M(acac)3's entropies of sublimation were 12 to 20% too high, which r²SCAN+rVV10's high enthalpies offset.", "Hypothetical packings were off by 24% in 25 enthalpies and 15% in 6 temperatures, in rev-vdW-DF2. The worst temperature, ZrBr4's, was off by -44%.", "A second DFT program, our DFT code, repeated 44 early crystals' static energies on the same structures. It differed by a mean 1.5% in r²SCAN+rVV10, but was always lower in rev-vdW-DF2: by 4 to 7% for compounds with carbon, and by up to 18% for halides.", "In small crystals, 680 eV (six tested) or finer grids (five) moved the static energies by 0.6% at most. Another 3 Å on the least vacuum and the mesh's least repeat (eleven) moved them by up to 0.3%, or 2% in SbI3. A larger cell for the vibrations moved six crystals' entropies by up to 1.6%, and their lowest optical modes by up to 7%, but in 39 whose first cell had forces of over 0.04 eV/Å it moved the entropy by up to 6%, and in 17 of those a low mode by 10 to 58%. ", "For a random 30 early molecules of over 35 atoms, a longer search of the gas's shapes, from another seed, gained at most 0.6 kJ/mol (0.3% of the static energy). "], "spin": {"net_unpaired_electrons": "0", "about": "No other spin of the crystal's own molecule was calculated."}, "sublimation": [{"change": "Sn(C6H6NSe)(Me)2Cl, crystal → Sn(C6H6NSe)(Me)2Cl, gas", "static_energy_kJ_per_mol": {"rev-vdW-DF2": 112.3, "r²SCAN-D4": 103.8, "r²SCAN+rVV10": 113.1, "PBE0-D4": 110.0, "range": "9.3 kJ/mol, 8% of their mean size"}, "enthalpy_at_298_K_kJ_per_mol_guessed_as_2RT_less": {"rev-vdW-DF2": 107.4, "r²SCAN-D4": 98.8, "r²SCAN+rVV10": 108.2, "PBE0-D4": 105.0, "range": "9.4 kJ/mol, 9% of their mean size"}}], "parts_of_the_first_static_energy_kJ_per_mol": {"parting_the_rigid_molecules_in_rev-vdW-DF2": 121.2, "their_relaxing_in_the_gas_in_rev-vdW-DF2": -8.8, "the_D4_term_of_r²SCAN-D4": 58.2, "the_D4_term_of_PBE0-D4": 104.6}, "in_rev-vdW-DF2": {"mean_bonds_Å": {"measured": {"Sn–Cl": 2.457, "Sn–Se": 2.567, "Sn–N": 2.425, "Sn–C": 2.119}, "relaxed_crystal": {"Sn–Cl": 2.515, "Sn–Se": 2.62, "Sn–N": 2.405, "Sn–C": 2.148}, "gas": {"Sn–Cl": 2.431, "Sn–Se": 2.61, "Sn–N": 2.526, "Sn–C": 2.152}}, "crystal": {"density_g_per_cm3": 2.064, "short_contacts_between_molecules_Å": {"Cl···H": 2.74, "C···C": 3.38, "H···H": 2.25, "Sn···Cl": 4.11}, "space_group": "P2_1/c", "hall_symbol": "-P 2ybc", "cell_Å_and_degrees": [9.727, 9.897, 12.712, 90.0, 110.878, 90.0], "fractional_sites": "Sn 0.6664 0.1475 0.8682; Se 0.9168 0.1435 0.0385; Cl 0.6635 0.8995 0.8248; N 0.7426 0.3652 0.9533; C 0.7698 0.5950 0.0132; C 0.8991 0.5603 0.1016; C 0.6932 0.4933 0.9406; C 0.8683 0.3320 0.0378; C 0.9517 0.4276 0.1168; C 0.0873 0.3893 0.2138; C 0.6814 0.2189 0.7132; C 0.4694 0.1520 0.9081; H 0.7304 0.6991 0.9997; H 0.9612 0.6378 0.1608; H 0.5904 0.5116 0.8700; H 0.1590 0.4776 0.2449; H 0.1501 0.3090 0.1911; H 0.0579 0.3521 0.2852; H 0.6519 0.1368 0.6509; H 0.7947 0.2523 0.7291; H 0.6049 0.3042 0.6846; H 0.4100 0.2454 0.8726; H 0.4025 0.0631 0.8704; H 0.4991 0.1501 0.9998"}, "gas": {"Sn(C6H6NSe)(Me)2Cl": {"search": "The learned potential OrbMol-v2 relaxed 16 shaken starts, with any groups turned, and no other isomer tried. DFT relaxed the shape that it has in the crystal's start, and the potential's lowest. They ended within 0.3 kJ/mol.", "ligand_atoms_at_bonding_distance": "Sn has 2 C and 1 Cl and 1 N and 1 Se", "dipole_D": 7.01, "structure_Å": "Sn -0.612 0.811 -0.783; Se -0.098 -1.595 0.087; Cl -2.209 0.113 -2.477; N 1.064 0.681 1.103; C 2.665 0.921 2.857; C 2.670 -0.467 3.033; C 1.842 1.456 1.874; C 1.069 -0.655 1.273; C 1.870 -1.293 2.244; C 1.848 -2.783 2.403; C 0.932 1.688 -2.000; C -1.863 1.997 0.507; H 3.287 1.572 3.471; H 3.307 -0.917 3.799; H 1.793 2.532 1.687; H 2.143 -3.282 1.465; H 0.832 -3.137 2.642; H 2.528 -3.109 3.201; H 1.371 2.545 -1.473; H 0.488 2.004 -2.951; H 1.704 0.930 -2.180; H -1.283 2.838 0.908; H -2.719 2.359 -0.074; H -2.211 1.362 1.332"}}}, "run_times": ["r²SCAN single point on a molecule, to choose its spin, in VASP (24 atoms): 80 s on 16 vCPUs (Intel Xeon).", "rev-vdW-DF2 relaxation of a crystal and its cell in VASP (96 atoms): 978 s on 16 vCPUs (Intel Xeon).", "single points on a crystal, up to r²SCAN+rVV10, in VASP (96 atoms): 375 s on 16 vCPUs (AMD EPYC).", "single points on a crystal, up to PBE0, in VASP (96 atoms): 4,171 s on 16 vCPUs (AMD EPYC).", "rev-vdW-DF2 single point on a molecule in its crystal's shape, in VASP (24 atoms): 70 s on 16 vCPUs (AMD EPYC).", "a search of a molecule's shapes, with the learned potential OrbMol-v2 (24 atoms): 33 s on 8 vCPUs (AMD EPYC).", "rev-vdW-DF2 relaxation of a molecule in VASP, 2 runs (24 atoms): 313 to 417 s each on 16 vCPUs (AMD EPYC, Intel Xeon).", "single points on a molecule, up to r²SCAN+rVV10, in VASP (24 atoms): 218 s on 16 vCPUs (AMD EPYC).", "single points on a molecule, up to PBE0, in VASP (24 atoms): 186 s on 16 vCPUs (AMD EPYC)."]}